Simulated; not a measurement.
{"formula": "Ba8In2Ga", "space_group": "C2/m", "property": "Bader charges", "method": {"name": "r²SCAN, with Bader's analysis of the density", "program": "our DFT code", "known_error": "In our tests on over 100 crystals, our DFT code's and VASP's mean charges of an element differed by 0.01 e in the median, and by about 0.3 e at most, in perchlorates, where our DFT code's match a calculation with all the electrons."}, "notes": ["Sites are numbered by element in the order of the structure's list, and are given only where an element's atoms differ by 0.05 e or more.", "A Bader charge is not an oxidation state: in a salt it's usually smaller, and in an alloy it also counts how the atoms share the space.", "Our own script averages the atoms' charges, and gives any maximum of the density on a bond between two like atoms of a non-metal or metalloid to those atoms.", "Electrons between the atoms, as in an electride, count as an atom's unless the density has a maximum there."], "caution": "The crystal's structure or ground state is in some doubt; see the notes after the results.", "values": {"mean_charges_e": {"Ba": 0.85, "In": -2.26, "Ga": -2.31}, "charges_of_unlike_sites_e": {"Ba1": 0.78, "Ba2": 0.94, "Ba3": 0.84, "Ba4": 0.86}, "mean_basin_volumes_Å3": {"Ba": 39.1, "In": 65.1, "Ga": 61.3}}, "structure": {"cell": {"a": 21.217, "b": 6.051, "c": 8.301, "beta": 108.82}, "sites": [["Ba", "4i", 0.0975, 0, 0.4294], ["Ba", "4i", 0.1607, 0, 0.952], ["Ba", "4i", 0.2942, 0, 0.7035], ["Ba", "4i", 0.4735, 0, 0.2051], ["In", "4i", 0.3173, 0, 0.3014], ["Ga", "2a", 0, 0, 0]], "relaxed_in": "r²SCAN", "starting_structure": "a calculated one from the Alexandria database"}, "ground_state": {"method": "r²SCAN", "program": "our DFT code", "energy_above_hull_meV_per_atom": 0, "magnetic_order": "ferromagnetic"}, "notes_on_the_results": {"notes": ["The remaining notes are on the crystal's structure and ground state.", "DFT often gives a metal weak moments that the real one lacks, so this one's may not be real."]}, "run_times": {"this_property": ["Our DFT code, r²SCAN single point with Bader charges (11 atoms, 200 k-points, spin-polarised): 75 s on 16 vCPUs (AMD EPYC)."]}}